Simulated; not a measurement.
{"formula": "CoIr3", "space_group": "R-3m", "property": "optical response and colour of a metal", "method": {"name": "r²SCAN", "program": "dft", "known_error": "In our tests on 21 metals, its reflectance near 633 nm missed the measured one by 4 percentage points in the median, but by 19 to 28 in copper, TiN and AuAl₂, and in an earlier test by 38 in VN."}, "notes": ["The spectrum is that of independent particles, without local fields or spin–orbit coupling. The free electrons' damping isn't calculated, but taken as 0.1 eV. The transitions between bands are smeared by 0.1 eV, and their lifetimes, which would smooth peaks and dips, are left out.", "A reflectance is a flat surface's at normal incidence, and the colour is that of its mirror reflection in daylight. They and ε are means over polarisations. The film is free-standing and has that mean ε, and the sunlight is AM1.5G. The sphere is far smaller than the wavelength, and a value for a range is a mean over photon energy.", "These are the figures of the magnetic order that is given, and can change much with that order. The plasma energy and colour can be far off if the moments are false.", "The lowest plasmon is taken as the first energy at which ε₁ rises through zero with an ε₂ under 2, or under 5 if that zero is sharp.", "The remaining notes are on the crystal's structure and ground state.", "r²SCAN puts the magnetic metals Cr, Fe and Co too low in energy beside many of their compounds, so one that has been made can seem unstable, most of all where that element is among its competing phases.", "r²SCAN can give a metal moments that are too large, or that the real one lacks, and can choose the wrong order."], "caution": "The crystal's structure or ground state is in some doubt; see the notes after the results.", "values": {"unscreened_plasma_energy_of_free_electrons_eV": 7.89, "least_unscreened_plasma_energy_over_polarisations_eV": 6.33, "polarisation_of_plasmon_and_onset": "across c", "lowest_plasmon_eV": null, "interband_onset_eV": null, "reflectance_percent": {"450 nm": 70, "550 nm": 74, "633 nm": 76, "650 nm": 77}, "permittivity_at_633_nm": {"ε1": -25, "ε2": 32}, "interband_ε2": {"0.5 eV": 139, "0.75 eV": 115, "1 eV": 75, "1.25 eV": 55, "1.5 eV": 44, "2 eV": 30, "3 eV": 19, "5 eV": 7.0}, "plasmonic_quality_−ε1/ε2_at_633_nm": 0.79, "colour_CIELAB": {"L*": 89, "a*": 1, "b*": 3, "C*": 4}, "sunlight_absorbed_by_an_opaque_piece_percent": 22, "daylight_through_a_10_nm_film_percent": 12, "width_of_hyperbolic_range_eV": 0.0, "absorption_of_a_small_sphere_in_water_um2_per_um3": {"400 to 700 nm": 8.7, "700 to 1350 nm": 1.8}, "mean_interband_ε2_from_800_to_2500_nm": 82}, "structure": {"cell": {"a": 2.689, "c": 25.881}, "sites": [["Co", "3a", 0, 0, 0], ["Ir", "3b", 0, 0, 0.5], ["Ir", "6c", 0, 0, 0.2534]], "relaxed_in": "r²SCAN", "starting_structure": "a calculated one from the Alexandria database"}, "ground_state": {"method": "r²SCAN", "program": "dft", "energy_above_hull_meV_per_atom": 31, "magnetic_order": "ferromagnetic", "kind_of_order_is_decided_in_this_method": false}, "notes_on_the_results": {"notes": ["The free electrons' plasma energy is 7.89 eV (8.6 across c and 6.3 along c). The plasmon is given for light polarised across c, where the crystal conducts best. That polarisation's ε₁ first rises through zero at 8.04 eV, but with an ε₂ of 3.3 that is too damped to count as a plasmon. With such a loss a zero counts only if its width is under a fifth of its energy, and this one's width is 3.05 eV. That polarisation has no plasmon up to 24 eV.", "For light polarised across c, the ε₂ of the transitions between bands is already over 1 at 0.3 eV, the lowest energy that is looked at, so no onset is given.", "The absorption of a small sphere of it in water has no strong, clear peak between 0.5 and 5 eV, but rises to 61 μm² per μm³ by 5 eV. The sphere's plasmon needs ε₁ near −3.5 and a small ε₂.", "The remaining notes are on the crystal's structure and ground state.", "Another structure of this formula, one built by analogy with a form of NiIr₃, in space group I4/mmm, lies 29 meV per atom below the crystal.", "The magnetic order is undecided, since the lowest states are too close to rank with confidence."]}, "run_times": {"this_property": ["r²SCAN single point with independent-particle optics (4 atoms, 5,400 k-points, 76 bands, k·p interpolation between the k-points, spin-polarised): 1.8 min on 16 vCPUs (Intel Xeon)."]}}